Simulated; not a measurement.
{"formula": "Cu3Ga2(SeO3)6", "space_group": "P2_1/c", "property": "vacancy", "of": {"defect": "Ga vacancy", "ends_as": "Cu on Ga's site, 4.5 Å from a vacancy of Cu", "charge": 0}, "method": {"name": "r²SCAN supercell, relaxed in a fixed cell", "program": "dft", "known_error": "In 25 pure metals the vacancy's energy was 0.3 eV from the measured one on average and up to 1.1 eV off, and five vacancies other than O's in compounds with a gap were 0.2 to 1.1 eV too low; no alloy or metallic compound was checked, and of magnetic compounds only two oxides, whose O vacancies were 0.3 and 0.9 eV too high."}, "notes": ["It is in an antiferromagnetic supercell of 116 atoms that repeats every 11.2 Å.", "In the compound the chemical potential of Ga is at most its element's, and wherever it is lower, the vacancy costs less by as much.", "Only the neutral defect was calculated, though in a crystal with a gap a charged one may cost less.", "The remaining notes are on the crystal's structure and ground state.", "r²SCAN can choose the wrong magnetic order, or give one to a crystal that really has none."], "caution": "Some of these results are doubtful; see the notes after them.", "values": {"formation_energy_with_its_atom_put_in_its_element_eV": 7.23, "the_same_with_no_atom_moved_eV": 10.66, "element_as": "α-Ga (space group Cmce)", "change_of_net_moment_muB": null}, "structure": {"cell": {"a": 12.279, "b": 8.19, "c": 7.605, "beta": 95.84}, "sites": [["Cu", "2a", 0, 0, 0], ["Cu", "4e", 0.1206, 0.1243, 0.3681], ["Ga", "4e", 0.3254, 0.5064, 0.1342], ["Se", "4e", 0.1069, 0.6885, 0.1877], ["Se", "4e", 0.2866, 0.0972, 0.0517], ["Se", "4e", 0.4561, 0.698, 0.862], ["O", "4e", -0.0009, 0.7335, 0.5427], ["O", "4e", 0.017, 0.5362, 0.2451], ["O", "4e", 0.1781, 0.0323, 0.154], ["O", "4e", 0.177, 0.594, 0.0364], ["O", "4e", 0.2465, 0.0171, 0.8496], ["O", "4e", 0.2498, 0.1985, 0.5126], ["O", "4e", 0.3673, 0.7331, 0.1913], ["O", "4e", 0.3869, 0.526, 0.9116], ["O", "4e", 0.4463, 0.1107, 0.756]], "relaxed_in": "r²SCAN", "starting_structure": "a measured one from the Crystallography Open Database"}, "ground_state": {"method": "r²SCAN", "program": "dft", "energy_above_hull_meV_per_atom": 0, "magnetic_order": "antiferromagnetic"}, "notes_on_the_results": {"notes": ["Relaxing moves the nearest atoms: 6 O by between 0.03 Å inwards and 0.10 Å outwards. One Cu atom moves into the empty site and leaves its own, so the defect is an antisite, 4.5 Å from a vacancy of Cu. The distances that shorten by 0.4 Å or more, to under 3.6 Å, are 1 Cu–O from 4.70 to 1.93 Å, 2 Cu–O from 6.02 to 1.96 Å, 1 Cu–O from 3.33 to 1.97 Å, 1 Cu–O from 4.69 to 2.03 Å, 1 Cu–O from 3.58 to 2.15 Å, 1 Cu–Se from 4.82 to 3.07 Å and 6 more, which may include new bonds.", "It has a net moment of 1.68 μB. This cell's electrons don't divide between the spins in whole numbers, as a lone defect's would, so its moment is unsure. The crystal's gap in r²SCAN is 1.22 eV, and the vacancy leaves 4.0 empty states in it, about 0.4 eV above the valence band (from 0.0 to 0.8 eV in this cell). Further empty levels lie down to about 0.2 eV under the conduction band.", "Many real oxides, nitrides and halides trap a hole on one or two anions beside a cation's vacancy, and a functional without exact exchange tends to spread it. So such a vacancy's empty levels may lie much deeper in the gap, and nothing here shows that it is a shallow acceptor.", "A learned potential (PET-OMat) gave DFT its first guess. It also pushed the atoms around this vacancy to look for other minima, and the lowest that it reached in that way led DFT to a higher form. Eight further starting structures for DFT had a new bond between two of the vacancy's anions, or one anion moved into the empty site. Those gave no clearly lower form. The potential also relaxed nearby atoms of other elements into the empty site. Only its lowest result was a further starting structure for DFT, with one Cu moved in from 4.5 Å away, though the nearest Cu lies at 3.2 Å. That led to the lowest form. No run began with a new bond between the anions around the site that the Cu left, which might lower the form with the moved Cu. A form with the site still empty could persist behind a barrier, which wasn't calculated. Such a search can miss a still lower form. Also relaxed: the same site from a pushed guess, 1.15 eV higher (its largest move is O's 1.27 Å and its shortest new contact is O–O at 1.43 Å); the same site from a starting structure with an anion in the empty site, 1.62 eV higher (its largest move is O's 1.04 Å and its shortest new contact is O–O at 1.28 Å); the same site from a starting structure with bonded anions, 1.65 eV higher (its largest move is O's 1.44 Å, its shortest new contact is O–O at 1.45 Å and its highest filled level lies about 0.3 eV above the valence band); the same site from its first guess, 1.70 eV higher; the same site from a starting structure with an anion in the empty site, 2.33 eV higher; the same site from a starting structure with an anion in the empty site, 2.53 eV higher; the same site from a starting structure with an anion in the empty site, 2.76 eV higher. Part of that comparison is only on the relaxation's coarser k-points.", "The remaining notes are on the crystal's structure and ground state.", "Without a U, the gap in r²SCAN of a compound with moments on an open d shell can be several times too narrow."]}, "run_times": {"this_property": ["The learned potential PET-OMat, relaxations of a supercell with a vacancy (115 atoms, 1 defect position): 3.3 min on 16 vCPUs (Intel Xeon).", "r²SCAN relaxation in a fixed cell, 11 runs (115 atoms, 4 k-points, spin-polarised): from 4.0 min (7 steps) to 8.6 min (26 steps) on 16 vCPUs (Intel Xeon), summing to 75 min.", "r²SCAN single point, 10 runs (spin-polarised): from 42 s (58 atoms, 8 k-points) to 5.0 min (115 atoms, 12 k-points) on 16 vCPUs (Intel Xeon), summing to 19 min.", "r²SCAN relaxation in a fixed cell, 3 runs (4 k-points, spin-polarised): from 2.2 min (115 atoms, 5 steps) to 8.6 min (115 atoms, 7 steps) on 16 vCPUs (Intel Xeon), summing to 19 min.", "r²SCAN single point, 4 runs (115 atoms, 4 k-points, spin-polarised): 2.7 to 13 min each on 4 vCPUs (Intel Xeon), summing to 33 min.", "r²SCAN single point (115 atoms, 12 k-points, spin-polarised): 3.1 min on 16 vCPUs (Intel Xeon).", "Together these used 34 vCPU-hours.", "Its runs, timed or not, include those on the perfect crystal, but not any shared ones behind its element's energy.", "Besides those, the learned potential PET-OMat, relaxations with an atom of another element moved into the empty site: 26 min on 16 vCPUs (AMD EPYC), for 64 vacancies at once."]}}